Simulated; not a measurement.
{"material": "C2/m CuAl(001) on P-6m2 TaN(10-10)", "family": "joints between two conductors", "design": {"substrate": "TaN P-6m2", "film": "CuAl", "fit": 1}, "method": "One abrupt interface between two stoichiometric slabs in vacuum, at 0 K, with the film strained to the substrate. Indices are on the axes of each space group's standard setting. Each crystal was relaxed beforehand in r²SCAN+rVV10 in VASP. The learned potential PET-MAD ranked its faces and endings, and with D3 chose the arrangement, and but for magnetic metals and some other magnets set the film's thinning and inner displacements and each slab's far face, which DFT holds as they are. r²SCAN+rVV10 in our DFT code (PAW, 480 eV, dipole correction) relaxed up to 6 Å on each side of the interface, and the same atoms of each slab alone, for up to three pairs of endings. The values are those of the pair with the highest work of separation less the cost of its two cuts, which is the potential's less what the bare slabs gain in DFT.", "check_against_measurements": {"summary": "The works were compared with published values for 30 pairs. The 6 pairs of solid elements, whose values rest on estimated surface energies, were 0.27 J/m² off (root mean square), but the 24 of a metal on a carbide, nitride or boride, mostly measured as liquid drops and then raised by 28% (the median by which the solid metals' calculated surface energies exceed their liquids' measured surface tensions), were 1.3 J/m² too high on average, and their differences hardly beat predicting none (1.15 against 1.26 J/m²). The work functions of 41 faces, nearly all of elements, were 0.31 eV off, and 0.11 eV too low on average. Works between other compounds, and the distance, are unchecked. About a fifth of the library was added after this comparison: most of its magnets, ordered alloys and semimetals, every crystal of over 24 atoms, and those with Pr, Nd or a noble gas.", "properties": {"work of separation": {"bar": "missed, with an error in a change of 1.18 J/m², against a bar of 0.45 and 1.44 for predicting no change", "least_change_taken_as_resolved": "1.45 J/m²"}, "contact potential": {"bar": "missed, with an error in a change of 0.41 eV, against a bar of 0.30 and 0.82 for predicting no change", "least_change_taken_as_resolved": "0.45 eV"}}}, "warnings": ["Nothing tests how far the two crystals would react in time, or whether this interface could be grown. Other faces, endings or oxygen contents can give very different values."], "substrate": {"formula": "TaN", "space_group": "P-6m2", "lattice_lengths_A": [2.931, 2.931, 2.881], "face": "(10-10)", "cells_in_the_ending": 1, "outer_planes_before_relaxing": "N, Ta at 0.8 Å, N at 2.5 Å", "on_the_relaxed_bare_face": "each element's outermost atom lies at a depth of 0.0 Å for N and 0.6 Å for Ta", "bare_work_function_eV": 5.42}, "film": {"formula": "CuAl", "space_group": "C2/m", "lattice_lengths_A": [11.932, 4.062, 6.834], "face": "(001)", "cells_in_the_ending": 1, "outer_planes_before_relaxing": "CuAl₂, Cu₂ at 1.3 Å, Al₂ at 2.7 Å", "on_the_relaxed_bare_face": "each element's outermost atom lies at a depth of 0.0 Å for Al and 0.0 Å for Cu", "note": "The lattice lengths are the unstrained crystal's, and the bare levels the strained film's.", "bare_work_function_eV": 4.05}, "fit": "1 cell of CuAl(001) on 3 of TaN(10-10), with [010] along [1-213], in 25.3 Å² and 60 atoms; the film is strained by +3.6% and +0.9% in the plane and −1.6% along its normal", "values": {"work_of_separation_J_per_m2": 2.86, "shortest_distance_across_A": 1.91, "contact_potential_eV": -1.37}, "standard_errors": {}, "definitions": {"work_of_separation_J_per_m2": "The energy to part the interface into two relaxed slabs, with the film still strained.", "shortest_distance_across_A": "The shortest distance between an atom of the substrate and one of the film.", "contact_potential_eV": "The film's work function less the substrate's, on the bare faces that join."}, "search": ["the learned potential PET-MAD, with D3's dispersion, relaxed 30 placings of 3 pairs of endings, and has a work of separation of 2.81 J/m² for this one", "TaN ends, before relaxing and in one cell of its face, in N, Ta at 0.8 Å, N at 2.5 Å", "CuAl ends, before relaxing and in one cell of its face, in CuAl₂, Cu₂ at 1.3 Å, Al₂ at 2.7 Å"], "other_endings": ["in the same DFT with CuAl ending in Cu₂, Al₂ at 1.4 Å, Al at 1.7 Å, Cu₂ at 3.0 Å, which ranks 0.69 J/m² behind: contact potential −0.96 eV and work of separation 2.16 J/m², with a bare work function of 4.47 eV for CuAl and Cu–N nearest across (its joined cell's furthest atom, of N, moved 0.19 Å)", "in the same DFT with CuAl ending in Cu₂, CuAl₂ at 1.3 Å, Cu₂ at 2.7 Å, which ranks 0.84 J/m² behind: contact potential −0.59 eV and work of separation 2.16 J/m², with a bare work function of 4.83 eV for CuAl and Cu–N nearest across (its joined cell's furthest atom, of N, moved 0.20 Å)"], "bonding": "shortest distance across 1.91 Å (Al–N, the film's atom first); contacts within 1.17 times their covalent radii and 0.7 Å of both atoms' shortest: Al–N 7.9 per nm² at 1.91–1.92 Å, Cu–N 3.9 per nm² at 1.96 Å", "structure": {"cell_A": [[2.881, 2.93, 0.0], [-5.762, 2.93, 0.0], [0.0, 0.0, 40.96]], "symbols": "Ta N Ta N Ta N Ta N Ta N Ta N Ta N Ta N Ta N Ta N Ta N Ta N Ta N Ta N Ta N Cu Cu Al Al Al Cu Cu Al Cu Al Cu Cu Al Al Al Cu Cu Al Cu Al Cu Cu Al Al Al Cu Cu Al Cu Al", "substrate_atoms": 30, "positions_from_the_learned_potential_A": [[0.0, 0.0, 6.64], [-1.44, 4.4, 7.48], [-2.88, 4.4, 9.16], [-1.44, 2.93, 10.01], [-2.88, 5.86, 11.7], [-1.44, 4.4, 12.54], [-2.88, 4.39, 14.24], [-1.44, 2.93, 15.08], [-2.88, 2.94, 16.8], [-1.44, 4.4, 17.53], [0.0, 2.93, 6.64], [1.44, 1.47, 7.48], [0.0, 1.47, 9.16], [-4.32, 2.93, 10.01], [0.0, 2.93, 11.7], [1.44, 1.47, 12.54], [0.0, 1.47, 14.24], [-4.32, 2.93, 15.07], [0.0, 0.0, 16.79], [-4.32, 4.4, 17.43], [-2.88, 2.93, 6.64], [-1.44, 1.47, 7.48], [-2.88, 1.47, 9.16], [1.44, 2.93, 10.01], [-2.88, 2.93, 11.7], [-1.44, 1.47, 12.54], [-2.88, 1.47, 14.24], [1.43, 2.93, 15.07], [0.01, 2.92, 16.8], [-1.44, 1.46, 17.53], [-0.39, 3.29, 34.32], [-2.96, 2.98, 34.25], [1.26, 1.63, 33.3], [-1.47, 1.47, 33.24], [-1.72, 4.66, 32.87], [-0.3, 0.28, 31.56], [-0.02, 2.93, 31.56], [-4.05, 4.1, 30.38], [-1.59, 4.53, 30.32], [-2.0, 2.02, 30.32], [-0.3, 0.28, 29.07], [-0.04, 2.97, 29.0], [-1.56, 4.48, 27.79], [1.32, 1.57, 27.57], [-1.57, 1.6, 27.36], [-3.09, 3.11, 26.15], [-2.82, 5.8, 26.08], [-1.13, 4.06, 24.85], [-1.54, 1.54, 24.82], [0.94, 1.96, 24.78], [-3.12, 3.16, 23.53], [-2.85, 5.82, 23.49], [-1.47, 1.48, 22.31], [-1.46, 4.41, 22.11], [1.37, 1.52, 21.84], [-0.14, 3.06, 20.63], [-2.75, 2.8, 20.63], [-1.14, 1.15, 19.39], [1.42, 1.46, 19.39], [-1.77, 4.72, 19.37]], "relaxed_positions_A": [[0.0, 0.0, 6.64], [-1.44, 4.4, 7.48], [-2.88, 4.4, 9.16], [-1.44, 2.93, 10.01], [-2.88, 5.86, 11.7], [-1.44, 4.4, 12.54], [-2.88, 4.39, 14.23], [-1.44, 2.93, 15.1], [-2.89, 2.94, 16.79], [-1.45, 4.4, 17.5], [0.0, 2.93, 6.64], [1.44, 1.47, 7.48], [0.0, 1.47, 9.16], [-4.32, 2.93, 10.01], [0.0, 2.93, 11.7], [1.44, 1.47, 12.54], [-0.0, 1.47, 14.23], [-4.32, 2.93, 15.08], [-0.0, 0.0, 16.77], [-4.32, 4.4, 17.39], [-2.88, 2.93, 6.64], [-1.44, 1.47, 7.48], [-2.88, 1.47, 9.16], [1.44, 2.93, 10.01], [-2.88, 2.93, 11.7], [-1.44, 1.47, 12.54], [-2.88, 1.46, 14.24], [1.44, 2.93, 15.08], [0.0, 2.92, 16.79], [-1.44, 1.46, 17.5], [-0.38, 3.29, 34.33], [-2.95, 2.97, 34.26], [1.27, 1.62, 33.31], [-1.46, 1.46, 33.25], [-1.71, 4.65, 32.88], [-0.29, 0.27, 31.58], [-0.0, 2.92, 31.58], [-4.04, 4.09, 30.4], [-1.58, 4.52, 30.34], [-1.99, 2.02, 30.33], [-0.29, 0.27, 29.09], [-0.03, 2.96, 29.02], [-1.55, 4.47, 27.81], [1.33, 1.57, 27.59], [-1.56, 1.59, 27.38], [-3.08, 3.1, 26.16], [-2.81, 5.79, 26.1], [-1.12, 4.05, 24.87], [-1.52, 1.54, 24.83], [0.95, 1.95, 24.8], [-3.11, 3.15, 23.54], [-2.85, 5.82, 23.48], [-1.46, 1.49, 22.32], [-1.45, 4.4, 22.13], [1.38, 1.53, 21.85], [-0.12, 3.05, 20.62], [-2.76, 2.8, 20.62], [-1.15, 1.17, 19.38], [1.44, 1.46, 19.35], [-1.74, 4.7, 19.36]], "largest_force_eV_per_A": 0.02}, "run_times": ["structure search with the learned potential PET-MAD and D3 (60 atoms): 109 s on 16 vCPUs (AMD EPYC).", "r²SCAN+rVV10 relaxation of a slab in our DFT code, 7 runs (30 to 60 atoms): 17 to 292 s each on 16 vCPUs (AMD EPYC, Intel Xeon).", "r²SCAN+rVV10 single point of a slab in our DFT code, 7 runs (30 to 60 atoms): 18 to 343 s each on 16 vCPUs (AMD EPYC, Intel Xeon)."]}